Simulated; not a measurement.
{"formula": "Ag2ZnSnS4", "space_group": "I-4", "property": "electric field gradients and quadrupole couplings", "method": {"name": "r²SCAN", "program": "dft", "known_error": "In our tests on 74 crystals, 83 quadrupole couplings of various elements lay typically 10% from the measured ones, and within 25% four times in five, though small ones can be far off."}, "notes": ["The gradients are for atoms at rest. Vzz is the tensor's principal value of largest size. A coupling is the size of eQVzz/h, for the isotope's tabulated quadrupole moment Q (Stone, IAEA, INDC(NDS)-0833, 2021). A site's number counts its element's sites in the structure's order.", "Spin–orbit coupling is left out, which can move the gradients at and beside Sn. In our tests it moved some heavy elements' by next to nothing, and Bi's in Bi₂Se₃ by over half.", "The remaining notes are on the crystal's structure and ground state.", "r²SCAN puts Cu's and Ag's filled d levels too high, so such a compound's gap is typically 0.6 to 1.1 eV too narrow, and can close."], "values": {"sites": {"Ag1": {"Vzz_1e21_V_per_m2": 2.96, "asymmetry": 0.0}, "Ag2": {"Vzz_1e21_V_per_m2": 4.86, "asymmetry": 0.0}, "Zn": {"Vzz_1e21_V_per_m2": -0.29, "asymmetry": 0.0, "Vzz_axis": "along c", "isotope": "67Zn", "quadrupole_coupling_size_MHz": 0.847, "highest_NQR_line_MHz": 0.254}, "Sn": {"Vzz_1e21_V_per_m2": -0.67, "asymmetry": 0.0}, "S": {"Vzz_1e21_V_per_m2": 11.3, "asymmetry": 0.4, "isotope": "33S", "quadrupole_coupling_size_MHz": 18.9, "highest_NQR_line_MHz": 9.7}}}, "structure": {"cell": {"a": 5.818, "c": 10.861}, "sites": [["Ag", "2a", 0, 0, 0], ["Ag", "2c", 0, 0.5, 0.25], ["Zn", "2b", 0, 0, 0.5], ["Sn", "2d", 0, 0.5, 0.75], ["S", "8g", 0.2238, 0.2448, 0.6213]], "relaxed_in": "r²SCAN", "starting_structure": "a calculated one from the Alexandria database"}, "ground_state": {"method": "r²SCAN", "program": "dft", "energy_above_hull_meV_per_atom": 0, "magnetic_order": "none"}, "run_times": {"this_property": ["r²SCAN single point with electric field gradients (8 atoms, 200 k-points): 15 s on 4 vCPUs (AMD EPYC)."]}}